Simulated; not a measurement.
{"formula": "InGeS3", "space_group": "P-31m", "property": "band gap under pressure", "method": {"name": "r²SCAN+rVV10, from cells of slightly less and more volume with the shape and atoms relaxed, at 0 K", "program": "dft", "known_error": "In our tests of r²SCAN on nine mostly stiff crystals without moments, the gap's dE/d ln V was on average 1.0 eV from the measured one and its dE/dP 7 meV per GPa, though a soft crystal's error per GPa can be many times that."}, "notes": ["Its molecules, chains or layers are only weakly bound to one another, so the modulus, and any slope per GPa, is rough.", "The remaining notes are on the crystal's structure and ground state.", "The gap in r²SCAN+rVV10 is typically 20 to 30% too narrow, by our tests."], "caution": "Some of these results are doubtful; see the notes after them.", "structure": {"cell": {"a": 6.298, "c": 6.548}, "sites": [["In", "2c", "1/3", "2/3", 0], ["Ge", "2e", 0, 0, 0.1782], ["S", "6k", 0.3433, 0, 0.2581]], "relaxed_in": "r²SCAN+rVV10", "starting_structure": "a calculated one from the Alexandria database"}, "values": {"gap_slope_with_pressure_meV_per_GPa": -54.4, "gap_slope_with_log_volume_eV": 1.47, "least_direct_gap_slope_with_log_volume_eV": -0.99, "hydrostatic_bulk_modulus_GPa": 26.9}, "ground_state": {"method": "r²SCAN+rVV10", "program": "dft", "energy_above_hull_meV_per_atom": 0, "band_gap_eV": 1.44, "magnetic_order": "none"}, "notes_on_the_results": {"notes": ["With 2% less and more volume (steps of 0.02 in ln V), and the shape and atoms relaxed, the pressure changes by +0.60 and −0.48 GPa, which is a bulk modulus of 26.9 GPa. Each 1% of volume changes a by 0.12% and c by 0.77%.", "The r²SCAN+rVV10 gap changes by −30 meV when squeezed and by +29 meV when stretched, so dE/d ln V is 1.47 eV and dE/dP is −54.4 meV per GPa.", "The least direct gap changes by +22 meV when squeezed and by −17 meV when stretched, so its dE/d ln V is −0.99 eV and its dE/dP is 36.6 meV per GPa.", "A slope of under 1 eV in the volume is within the method's error, so even its sign is unsure."]}, "run_times": {"this_property": ["r²SCAN+rVV10 relaxation in a fixed cell, 5 runs (10 atoms, 192 k-points): from 7 s (1 step) to 24 s (5 steps) on 16 vCPUs, summing to 72 s.", "r²SCAN+rVV10 single point with band energies, 3 runs (10 atoms, 4×4×4 k-mesh, bands at 20 k-points): 7 to 8 s each on 4 vCPUs (AMD EPYC), summing to 23 s.", "Together these used 21 vCPU-minutes."]}}